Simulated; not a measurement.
{"formula": "MgZrTi", "space_group": "Cmcm", "property": "altermagnetism and spin splitting", "method": {"name": "r²SCAN", "program": "dft", "known_error": "Its classing of a given order agreed with a second analysis for all 137 antiferromagnets in our tests, so it is as sure as the calculated order and structure."}, "caution": "The crystal's structure or ground state is in some doubt; see the notes after the results.", "structure": {"cell": {"a": 4.137, "b": 14.465, "c": 4.25}, "sites": [["Mg", "4c", 0, 0.2492, 0.25], ["Zr", "4c", 0, 0.9241, 0.25], ["Ti", "4c", 0, 0.5715, 0.25]], "relaxed_in": "r²SCAN", "starting_structure": "a calculated one from the Alexandria database"}, "values": {"is_altermagnet": false, "largest_spin_moment_within_a_sphere_μB": 0.69}, "ground_state": {"method": "r²SCAN", "program": "dft", "energy_above_hull_meV_per_atom": 53, "magnetic_order": "antiferromagnetic"}, "notes_on_the_results": {"notes": ["In the calculated order, spins are opposed in all of the Ti–Ti pairs at 2.96 Å and in all at 4.14 Å. The real crystal's pattern can be another.", "It isn't an altermagnet, since a translation takes one spin's atoms to the other's, which makes the two spins' bands the same at every k-point. None of the orders that were searched is one.", "The remaining notes are on the crystal's structure and ground state.", "Only some starts reach its moments, and DFT often gives such a metal moments that the real one lacks, so this one's may not be real."]}}